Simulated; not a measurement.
{"title": "A matched pair for the selective deposition of Ru: Ru(EtCp)₂, with Et₂S as the inhibitor, on Cu(111) and on SiOCH", "precursor": "Ru(EtCp)₂ [bis(ethylcyclopentadienyl)ruthenium]", "inhibitor": "Et₂S [diethyl sulfide]", "co-reactant": "H₂ [hydrogen]", "series": ["Selective deposition: Ru(EtCp)₂ [bis(ethylcyclopentadienyl)ruthenium], after each inhibitor, on two surfaces. The first is bare Cu(111), and the second is methylated amorphous SiO₂ (a model of SiOCH), with 2.8 Si–CH₃ and 1.4 OH per nm²"], "method": "Plane-wave PAW DFT, on periodic slabs. Learned potentials quenched any glass and proposed the poses and paths, and r²SCAN+rVV10 refined the lowest, so it gives the structures, bond lengths and charges. The other functionals' energies are single points on those structures, with hybrids only where the slab has a gap. A lower pose or path may exist, and only a few sorts of first reaction were searched. On a layer those were up to three sorts at what is left of the surface, and one attack on the inhibitor.", "known_errors": "Such calculations failed our test of whether they predict a measured selectivity. A kinetic rule, which we fixed beforehand, turned their energies into a call of growth on one surface, on the other, or with no selectivity. It was right for 22 of 50 published cases (44%), where always saying “no selectivity” is right for 25. Of the 25 selective cases it got 6 and had 3 backwards, and it called 9 of the other 25 selective. Where all the functionals agreed it was right for 19 of 38. On 24 further cases it got 11, as does that same guess. This tests the slabs, the energies and that rule together, and says nothing of any one energy's accuracy. The simpler comparisons of rates that are given here weren't tested themselves, and neither they nor the methods' agreement should be read as a forecast of whether or where a film grows. Each surface is one small, ideal patch, which is taken to stay as it is. A rate is that of the most reactive site that was found, however scarce, so a face with few such sites can seem as reactive as one with many. Steps, grain boundaries, dirt, later reactions, the precursor's decomposition in the gas and the growth of nuclei are left out, so a ratio of first steps' rates isn't a film's selectivity. This method's transition states missed our check against measurements: r²SCAN+rVV10 put 18 of 19, mostly of small molecules on silicon and metals, lower against the gas than experiments do, and was off by 0.38 eV on average (76% of their mean size, or 3.7 decades in a rate at 250 °C), and rev-vdW-DF2 by 0.30 eV (59%). A second check judged r²SCAN+rVV10's mean errors by pass marks that we fixed beforehand. Its measurements are mostly of small molecules, and its desorptions mostly of weakly bound ones, near 200 K. The 55 free-energy barriers to desorption from metals were 22% off, mostly too high, which passes, but is no better than guessing one value for all (rev-vdW-DF2 was 30% off, mostly too low, and misses). Without Au and Ag r²SCAN+rVV10's error is 32%, which would miss. The 31 on bare oxides and graphite were 18% off, which passes (rev-vdW-DF2 was 29% off, and misses). The 20 prefactors of desorption were 1.5 decades off, mostly too high, which only just passes, but is no better than guessing one value for all. The 16 free-energy barriers to a first reaction on metals were 26% off, mostly too low, which misses (rev-vdW-DF2 was 26% off, mostly too low, and misses). The 14 free-energy barriers to a layer's decomposition on metals were 51% off, mostly too high, which misses, and is no better than guessing one value for all (rev-vdW-DF2 was 50% off, and misses). The worst was four times too high, in a perfect layer that left its fragments no free site, and 3 more layers gave no value. The 10 chances that a precursor reacts at a collision were 4.2 decades off, too high in 8, which misses, and is no better than guessing one value for all (rev-vdW-DF2 was 4.0 decades off, too high in 8, and misses). About half of those references are our estimates from the dose that saturates a face, whereas the calculation is for its best site. The 12 chances that H₂ or CH₄ reacts at a collision with a metal were 1.6 decades off, too high in 12, which passes (rev-vdW-DF2 was 1.0 decades off, too high in 10, and passes). The 43 full layers' densities were 27% off, which misses. On metals the outcome was right for 42 of 43 molecules that react on heating, and 18 of 27 that leave whole, which misses. Another 5 of its slowest cases hadn't ended. No rate was checked for a precursor of Mo, Ru or Hf, on a native oxide, or for any precursor on a layer. The SiOCH slab may not be in its lowest form. ", "definitions": "Energies are electronic ones, in eV, with no zero-point term. A binding energy, a top and a reaction energy count from the surface and the molecule apart, and are negative where they lie lower. A reaction's top is its highest saddle, or what stands in for one, and its products may lie higher still. Its barrier is that top above the whole molecule's bound state, as it's given. No barrier was searched between that state and the gas or a path's start, so the desorption barrier is taken as the binding's size. A reaction's values are those of the site where its path was followed, and its product may lie lower at another. A table of the fastest reaction's rates takes each method's own fastest at each temperature. But on a layer each reaction's way in from the gas was followed too, and gives the top where it's the harder step. A layer's loss counts from the intact layer, with any co-reactant apart. It's that of one of the better-held molecules, so a weaker one may go sooner, and the last ones later. A method that has no value for it is given r²SCAN+rVV10's in the fates. Those and the uptakes are a freshly dosed layer's, before any co-reactant. A star marks what is bound to the surface, and ·H a molecule or ligand that has taken up a hydrogen.", "rates": {"about": "Rates are by transition-state theory, from each named method's energies on r²SCAN+rVV10's structures, with a value for each temperature. The spread is the range of the methods' logarithms. rev-vdW-DF2 and optB88-vdW are close kin, so their agreement shows little. Gases are ideal, with their translation, rigid rotation, symmetry number and spin. Calculated vibrations are r²SCAN+rVV10's harmonic ones, of the whole molecule and of the surface's light atoms that it engages. A small imaginary one counts as real, and any under 50 cm⁻¹ is raised to that. Estimated vibrations come from a rule of ours, which turns a gas's rigid motions into soft vibrations and is fitted to calculated ones, so their prefactors are only typical ones. On 919 calculated states, most of them outside that fit, it misses the free energy's thermal part by 12% on average (about 13-fold in a rate at 280 °C), and by far more with bulky ligands, so it's shifted to match a like calculated state where there is one. For a bulky precursor that is bonded or reacting on an insulator's layer, that shift instead comes from fits of ours to how tightly its structure is held, made on about 4,000 calculated states. With each face left out in turn, they miss those states' thermal part by 5% on average (about threefold in a rate at 250 °C). They're less sure in the most crowded states, and at a top that is no saddle. On a conductor's layer the same fits are used, and are less sure, since they were made on insulators. They're corrected there by half of their mean miss on the clean face, for that precursor or else for others. Every site is taken to cover 0.2 nm², to match the calculated one, to ignore its neighbours and to trap each molecule that strikes it while it's empty. Desorption follows from that by detailed balance. “At once” marks a constant over kT/h, about 10¹³ s⁻¹, where this theory fails and no spread is given. A reaction's rate is how fast an unreacted site is converted for good, if that were its only reaction. A product can fall back until its by-product leaves, or until a further step uses it up, which is assumed to take a second. Only the time that a site spends unreacted is counted, so a rate can exceed that step's. A layer's group that leaves as a molecule counts as lost only once it's in the gas. An H atom that splits off an arriving molecule on a metal is assumed not to return. The rate includes the wait for a molecule, so it can't exceed the collisions, and methods that all reach that limit may still differ on the barrier. Tunnelling, other conformers and a weakly bound molecule's free gliding are left out, so the spread isn't the whole error. These are single steps on an ideal face, and not rates of growth.", "celsius": [150, 250, 350], "pressures_Pa": {"precursor": 10, "inhibitor": 100, "co-reactant": 100}}, "surfaces": {"Cu(111)": {"is": "bare Cu(111)", "work_function_eV": {"r²SCAN+rVV10": 4.93}}, "SiOCH": {"is": "methylated amorphous SiO₂ (a model of SiOCH), with 2.8 Si–CH₃ and 1.4 OH per nm²", "note": "This is one patch of 1.5 nm² of one glass, whose sites differ from each other and from other patches'. It has strained small rings, and hollows about 5 Å deep. Its methyls are all on top, where a real low-k film also has them inside, and often pores.", "slab's_band_edges_from_the_vacuum_eV": {"r²SCAN+rVV10": {"highest_filled": -7.73, "lowest_empty": -1.43}, "HSE06-D3(BJ)": {"highest_filled": -8.57, "lowest_empty": -1.24}}}}, "precursor_on_the_clean_surfaces": {"Cu(111)": {"cell": "0.88 nm², 64 atoms before the gas, 4×4 k-points and 510 eV", "whole_molecule": {"held_by": "no bond or hydrogen bond, going by distances", "shortest_distances_Å": {"its H to the face's Cu": 2.29}, "bader_charge_of_the_bound_molecule_e": -0.06, "binding_energy_eV": {"r²SCAN+rVV10": -1.11, "rev-vdW-DF2": -0.88, "optB88-vdW": -1.16, "spread": "0.28 eV (25%)"}, "vibrations": "calculated", "desorption": {"log10_prefactor_per_second_at_250_C": 16.8, "log10_rate_constant_per_second": {"r²SCAN+rVV10": [4.1, 6.6, 8.2], "rev-vdW-DF2": [6.8, 8.8, 10.0], "optB88-vdW": [3.6, 6.1, 7.8], "spread": [3.2, 2.7, 2.2]}}}, "fastest_reaction_by_r²SCAN+rVV10_at_250_C": {"equation": "Ru(EtCp)₂ → C₁₄H₁₇Ru* + H*, by C–H scission", "doubts": ["Some of these results are doubtful; see the notes after them."], "sort": "scission of one of its C–H bonds", "lengths_at_its_top_Å": {"C–H, parting": 1.61}, "bader_charge_of_the_gas's_atoms_at_its_end_e": -0.65, "barrier_eV": {"r²SCAN+rVV10": 1.07, "rev-vdW-DF2": 1.22, "optB88-vdW": 1.33, "spread": "0.26 eV (24%)"}, "top_eV": {"r²SCAN+rVV10": -0.04, "rev-vdW-DF2": 0.34, "optB88-vdW": 0.17, "spread": "0.38 eV"}, "reaction_energy_eV": {"r²SCAN+rVV10": -1.02, "rev-vdW-DF2": -0.47, "optB88-vdW": -0.62, "spread": "0.55 eV (54%)"}, "vibrations": "calculated and estimated", "log10_prefactor_per_second_at_250_C": 12.4, "notes_on_the_results": {"doubts": ["By r²SCAN+rVV10 at 250 °C its H could return within a second, so its rate holds only if that H is carried off.", "On its path the molecule comes near its periodic image, so the values include that contact."]}}, "log10_rate_of_the_fastest_reaction_per_site_per_second": {"r²SCAN+rVV10": [1.4, 1.3, 1.0], "rev-vdW-DF2": [-2.8, -2.4, -2.1], "optB88-vdW": [-1.5, -0.8, -0.7], "spread": [4.2, 3.7, 3.1]}, "other_reactions": [{"equation": "Ru(EtCp)₂ → Ru(EtCp)* + EtCp*", "doubts": ["Its top is the highest structure on the lowest way through all that DFT's search calculated, and may be no true saddle.", "Some of these results are doubtful; see the notes after them."], "r²SCAN+rVV10": {"top_eV": 0.21, "reaction_energy_eV": -0.8}, "notes_on_the_results": {"doubts": ["At 250 °C its product mostly falls back.", "On its path the molecule comes near its periodic image, so the values include that contact."]}}]}, "SiOCH": {"cell": "1.45 nm², 109 atoms before the gas, 1×1 k-points and 540 eV", "whole_molecule": {"held_by": "no bond or hydrogen bond, going by distances", "shortest_distances_Å": {"its C to the face's H": 2.1}, "bader_charge_of_the_bound_molecule_e": 0.03, "binding_energy_eV": {"r²SCAN+rVV10": -0.84, "rev-vdW-DF2": -0.77, "optB88-vdW": -1.1, "HSE06-D3(BJ)": -0.97, "ωB97M-V": -0.9, "spread": "0.33 eV (39%)"}, "vibrations": "calculated", "desorption": {"log10_prefactor_per_second_at_250_C": 17.3, "log10_rate_constant_per_second": {"r²SCAN+rVV10": [8.6, 10.3, 11.4], "rev-vdW-DF2": [9.3, 10.9, 11.9], "optB88-vdW": [5.5, 7.8, 9.3], "HSE06-D3(BJ)": [7.0, 9.0, 10.3], "ωB97M-V": [7.8, 9.6, 10.8], "spread": [3.8, 3.1, 2.6]}}}, "fastest_reaction_by_r²SCAN+rVV10_at_250_C": {"equation": "O–H* + Ru(EtCp)₂ → O–Ru(EtCp)* + EtCpH", "doubts": ["Some of these results are doubtful; see the notes after them."], "sort": "exchange of its EtCp with the face's O–H", "lengths_at_its_top_Å": {"O–H, parting": 1.24, "H–C, forming": 1.35, "Ru–O, forming": 2.17}, "barrier_eV": {"r²SCAN+rVV10": 2.02, "rev-vdW-DF2": 1.98, "optB88-vdW": 1.91, "HSE06-D3(BJ)": 2.21, "ωB97M-V": 2.35, "spread": "0.44 eV (22%)"}, "top_eV": {"r²SCAN+rVV10": 1.18, "rev-vdW-DF2": 1.2, "optB88-vdW": 0.81, "HSE06-D3(BJ)": 1.24, "ωB97M-V": 1.44, "spread": "0.63 eV (53%)"}, "reaction_energy_with_the_by_product_in_the_gas_eV": {"r²SCAN+rVV10": 1.98, "rev-vdW-DF2": 1.89, "optB88-vdW": 1.57, "HSE06-D3(BJ)": 1.96, "ωB97M-V": 2.02, "spread": "0.45 eV (23%)"}, "desorption_barrier_of_the_by_product_eV": {"r²SCAN+rVV10": 1.73, "rev-vdW-DF2": 1.62, "optB88-vdW": 1.71, "HSE06-D3(BJ)": 1.57, "ωB97M-V": 1.57, "spread": "0.16 eV (9%)"}, "vibrations": "calculated", "log10_prefactor_per_second_at_250_C": 12.2, "notes_on_the_results": {"doubts": ["A stretch of its way has no located saddle, and a higher one may lie there."]}}, "log10_rate_of_the_fastest_reaction_per_site_per_second": {"r²SCAN+rVV10": [-18.6, -14.5, -11.5], "rev-vdW-DF2": [-17.8, -13.6, -10.9], "optB88-vdW": [-13.9, -10.6, -8.3], "HSE06-D3(BJ)": [-18.7, -14.3, -11.4], "ωB97M-V": [-19.5, -15.1, -12.5], "spread": [5.6, 4.5, 4.2]}}}, "inhibitor_on_the_clean_surfaces": {"Cu(111)": {"cell": "0.88 nm², 64 atoms before the gas, 4×4 k-points and 510 eV", "whole_molecule": {"held_by": "2 bonds between its S and the face's Cu", "shortest_distances_Å": {"its S to the face's Cu": 2.3}, "bader_charge_of_the_bound_molecule_e": 0.04, "binding_energy_eV": {"r²SCAN+rVV10": -1.26, "rev-vdW-DF2": -0.95, "optB88-vdW": -0.98, "spread": "0.31 eV (25%)"}, "vibrations": "calculated", "desorption": {"log10_prefactor_per_second_at_250_C": 16.6, "log10_rate_constant_per_second": {"r²SCAN+rVV10": [2.6, 5.3, 7.1], "rev-vdW-DF2": [6.3, 8.3, 9.6], "optB88-vdW": [6.0, 8.0, 9.4], "spread": [3.7, 3.0, 2.5]}}}, "fastest_reaction_by_r²SCAN+rVV10_at_250_C": {"equation": "Et₂S → C₄H₉S* + H*, by C–H scission", "doubts": ["Some of these results are doubtful; see the notes after them."], "sort": "scission of one of its C–H bonds", "lengths_at_its_top_Å": {"C–H, parting": 1.67}, "bader_charge_of_the_gas's_atoms_at_its_end_e": -0.59, "barrier_eV": {"r²SCAN+rVV10": 1.38, "rev-vdW-DF2": 1.44, "optB88-vdW": 1.53, "spread": "0.15 eV (11%)"}, "top_eV": {"r²SCAN+rVV10": 0.12, "rev-vdW-DF2": 0.48, "optB88-vdW": 0.55, "spread": "0.43 eV (358%)"}, "reaction_energy_eV": {"r²SCAN+rVV10": -0.7, "rev-vdW-DF2": -0.23, "optB88-vdW": -0.19, "spread": "0.51 eV (73%)"}, "vibrations": "calculated", "log10_prefactor_per_second_at_250_C": 12.8, "notes_on_the_results": {"doubts": ["By r²SCAN+rVV10 at 250 °C its H could return within a second, so its rate holds only if that H is carried off.", "Its reaction energy is that of a lower form of the product, to which no way was calculated."]}}, "log10_rate_of_the_fastest_reaction_per_site_per_second": {"r²SCAN+rVV10": [-1.6, 0.9, 1.3], "rev-vdW-DF2": [-3.2, -2.3, -1.7], "optB88-vdW": [-3.7, -3.0, -2.2], "spread": [2.1, 3.9, 3.5]}, "other_reactions": [{"equation": "Et₂S → C₂H₅S* + C₂H₅*", "doubts": ["Some of these results are doubtful; see the notes after them."], "r²SCAN+rVV10": {"top_eV": 0.16, "reaction_energy_eV": -1.25}, "notes_on_the_results": {"doubts": ["Its reaction energy is that of a lower form of the product, to which no way was calculated."]}}]}, "SiOCH": {"cell": "1.45 nm², 109 atoms before the gas, 1×1 k-points and 540 eV", "whole_molecule": {"held_by": "1 hydrogen bond between its S and the face's H", "shortest_distances_Å": {"its S to the face's H": 2.2}, "bader_charge_of_the_bound_molecule_e": 0.06, "binding_energy_eV": {"r²SCAN+rVV10": -0.73, "rev-vdW-DF2": -0.71, "optB88-vdW": -0.94, "HSE06-D3(BJ)": -0.81, "ωB97M-V": -0.75, "spread": "0.23 eV (32%)"}, "vibrations": "calculated", "desorption": {"log10_prefactor_per_second_at_250_C": 16.5, "log10_rate_constant_per_second": {"r²SCAN+rVV10": [9.1, 10.5, 11.5], "rev-vdW-DF2": [9.4, 10.7, 11.6], "optB88-vdW": [6.6, 8.5, 9.8], "HSE06-D3(BJ)": [8.2, 9.8, 10.9], "ωB97M-V": [8.9, 10.4, 11.3], "spread": [2.8, 2.2, 1.8]}}}, "reactions": "None was found, of the sorts that are searched."}}, "inhibitor_layers": {"Cu(111)": {"form": "a layer of C₄H₉S from Et₂S, held by S–Cu and C–Cu bonds (Et₂S → C₄H₉S* + ½ H₂)", "molecules_in_the_cell": 4, "molecules_per_nm2": 2.7, "height_Å": 4.4, "bonds_to_the_face": {"C–Cu": {"for_each_molecule": 1.0, "mean_Å": 2.01}, "S–Cu": {"for_each_molecule": 1.5, "mean_Å": 2.37}}, "share_of_the_face_hidden_from_above": 0.89, "widest_opening_from_above_Å": 1.5, "widest_opening_with_one_missing_Å": 5.0, "energy_of_adding_the_first_eV": {"r²SCAN+rVV10": -0.41, "rev-vdW-DF2": -0.05, "optB88-vdW": -0.04, "spread": "0.37 eV (90%)"}, "loss_by_heat": {"equation": "C₄H₉S* → C₄H₈S + H*", "doubts": ["Some of these results are doubtful; see the notes after them."], "top_eV": {"r²SCAN+rVV10": 1.18, "rev-vdW-DF2": 1.18, "optB88-vdW": 1.29, "spread": "0.11 eV (9%)"}, "reaction_energy_with_the_by_product_in_the_gas_eV": {"r²SCAN+rVV10": 1.43, "rev-vdW-DF2": 1.22, "optB88-vdW": 1.38, "spread": "0.21 eV (15%)"}, "vibrations": "calculated", "log10_rate_per_molecule_per_second": {"r²SCAN+rVV10": [1.0, 3.3, 5.0], "rev-vdW-DF2": [0.9, 3.3, 4.9], "optB88-vdW": [-0.4, 2.2, 4.0], "spread": [1.4, 1.1, 1.0]}, "notes_on_the_results": {"doubts": ["Its molecules also rest on the face by a fully bonded N, O or S. Scissions at that atom weren't searched, so the layer may go far sooner than this."]}}, "loss_by_H₂": {"equation": "C₄H₉S* + H₂ → Et₂S + H*", "top_eV": {"r²SCAN+rVV10": 0.47, "rev-vdW-DF2": 0.64, "optB88-vdW": 0.75, "spread": "0.28 eV (60%)"}, "reaction_energy_with_the_by_product_in_the_gas_eV": {"r²SCAN+rVV10": -0.13, "rev-vdW-DF2": -0.16, "optB88-vdW": 0.03, "spread": "0.19 eV (146%)"}, "vibrations": "calculated", "log10_rate_per_molecule_per_second": {"r²SCAN+rVV10": [-0.9, 0.1, 0.7], "rev-vdW-DF2": [-2.9, -1.6, -0.7], "optB88-vdW": [-4.2, -2.6, -1.5], "spread": [3.3, 2.7, 2.2]}, "notes_on_the_results": {"doubts": ["This is of H₂'s binding. No bound state of the whole molecule was found."]}}, "notes_on_the_results": {"doubts": ["At 200 °C, with the inhibitor at 100 Pa and what it gives off at 0.1 Pa, this layer's free energy is about 0.7 eV a cell above that of the clean face, by r²SCAN+rVV10 and a lone molecule's thermal terms. So it would fill only with more of the inhibitor, or less of that gas."]}}, "SiOCH": {"no_layer": "No layer was built, since by r²SCAN+rVV10 the whole molecule leaves within a second even at 100 °C, and no reaction that was found would leave a lasting product within an hour at 1 kPa and up to 400 °C."}}, "precursor_on_a_full_layer": {"Cu(111)": {"note": "These take the layer as given, though r²SCAN+rVV10 doesn't show it to stay at 150 or 250 or 350 °C.", "cell": "1.48 nm², with 164 atoms in the slab and its layer, 2×2 k-points and a cutoff of 510 eV", "not_searched": ["The products of scission of its Ru–EtCp bond didn't keep their bonds as DFT relaxed them.", "The products of an attack at the S that anchors the inhibitor, with a ligand going to the face's Cu didn't keep their bonds as DFT relaxed them."], "whole_molecule": {"held_by": "no bond or hydrogen bond, going by distances", "shortest_distances_Å": {"its H to an inhibitor's H": 2.26}, "height_of_its_Ru_above_the_undisturbed_layer's_highest_heavy_atom_Å": 3.2, "bader_charge_of_the_bound_molecule_e": 0.0, "binding_energy_eV": {"r²SCAN+rVV10": -0.65, "rev-vdW-DF2": -0.6, "optB88-vdW": -0.86, "spread": "0.26 eV (40%)"}, "vibrations": "estimated", "desorption": {"log10_prefactor_per_second_at_250_C": 18.2, "log10_rate_constant_per_second": {"r²SCAN+rVV10": [11.8, 13.0, "at once"], "rev-vdW-DF2": [12.5, "at once", "at once"], "optB88-vdW": [9.3, 11.1, 12.2], "spread": [3.2, null, null]}}}, "fastest_reaction_by_r²SCAN+rVV10_at_250_C": {"equation": "Ru(EtCp)₂ → C₁₄H₁₇Ru* + H*, by C–H scission", "doubts": ["Some of these results are doubtful; see the notes after them."], "sort": "scission of one of its C–H bonds", "lengths_at_its_top_Å": {"C–H, parting": 1.72}, "barrier_eV": {"r²SCAN+rVV10": 1.73, "rev-vdW-DF2": 1.84, "optB88-vdW": 1.9, "spread": "0.17 eV (10%)"}, "top_eV": {"r²SCAN+rVV10": 1.08, "rev-vdW-DF2": 1.25, "optB88-vdW": 1.04, "spread": "0.21 eV (19%)"}, "reaction_energy_eV": {"r²SCAN+rVV10": 0.32, "rev-vdW-DF2": 0.76, "optB88-vdW": 0.61, "spread": "0.44 eV (138%)"}, "vibrations": "estimated", "log10_prefactor_per_second_at_250_C": 13.1, "notes_on_the_results": {"doubts": ["By r²SCAN+rVV10 at 250 °C its H could return within a second, so its rate holds only if that H is carried off.", "Its saddle wasn't followed down to the reactants and the products.", "The search moved inhibitors by up to 3.9 Å across the face, and the energies include that. No barrier to those moves was calculated, so the layer may block more than this shows."]}}, "log10_rate_of_the_fastest_reaction_per_site_per_second": {"r²SCAN+rVV10": [-13.0, -10.8, -9.2], "rev-vdW-DF2": [-15.0, -12.4, -10.6], "optB88-vdW": [-12.5, -10.4, -8.9], "spread": [2.5, 2.0, 1.7]}}}, "precursor_on_a_layer_with_one_molecule_missing": {"Cu(111)": {"note": "These take the layer as given, though r²SCAN+rVV10 doesn't show it to stay at 150 or 250 or 350 °C.", "cell": "1.48 nm², with 150 atoms in the slab and its layer, 2×2 k-points and a cutoff of 510 eV", "not_searched": ["The products of scission of its Ru–EtCp bond didn't keep their bonds as DFT relaxed them.", "The products of an attack at the S that anchors the inhibitor, with a ligand going to the face's Cu didn't keep their bonds as DFT relaxed them."], "whole_molecule": {"held_by": "no bond or hydrogen bond, going by distances", "shortest_distances_Å": {"its C to the face's Cu": 2.77}, "height_of_its_Ru_above_the_undisturbed_layer's_highest_heavy_atom_Å": 1.1, "bader_charge_of_the_bound_molecule_e": -0.05, "binding_energy_eV": {"r²SCAN+rVV10": -1.06, "rev-vdW-DF2": -0.84, "optB88-vdW": -1.18, "spread": "0.34 eV (32%)"}, "vibrations": "estimated", "desorption": {"log10_prefactor_per_second_at_250_C": 18.2, "log10_rate_constant_per_second": {"r²SCAN+rVV10": [6.9, 9.1, 10.6], "rev-vdW-DF2": [9.5, 11.2, 12.3], "optB88-vdW": [5.5, 8.0, 9.6], "spread": [4.0, 3.2, 2.7]}}}, "fastest_reaction_by_r²SCAN+rVV10_at_250_C": {"equation": "Ru(EtCp)₂ → C₁₄H₁₇Ru* + H*, by C–H scission", "doubts": ["Some of these results are doubtful; see the notes after them."], "sort": "scission of one of its C–H bonds", "lengths_at_its_top_Å": {"C–H, parting": 1.73}, "barrier_eV": {"r²SCAN+rVV10": 1.35, "rev-vdW-DF2": 1.55, "optB88-vdW": 1.67, "spread": "0.32 eV (24%)"}, "top_eV": {"r²SCAN+rVV10": 0.29, "rev-vdW-DF2": 0.7, "optB88-vdW": 0.49, "spread": "0.41 eV (141%)"}, "reaction_energy_eV": {"r²SCAN+rVV10": -0.61, "rev-vdW-DF2": -0.15, "optB88-vdW": -0.41, "spread": "0.46 eV (75%)"}, "vibrations": "estimated", "log10_prefactor_per_second_at_250_C": 12.9, "notes_on_the_results": {"doubts": ["By r²SCAN+rVV10 at 250 °C its H could return within a second, so its rate holds only if that H is carried off.", "The search moved inhibitors by up to 1.9 Å across the face, and the energies include that. No barrier to those moves was calculated, so the layer may block more than this shows."]}}, "log10_rate_of_the_fastest_reaction_per_site_per_second": {"r²SCAN+rVV10": [-3.8, -3.4, -3.0], "rev-vdW-DF2": [-8.8, -7.4, -6.4], "optB88-vdW": [-6.2, -5.3, -4.7], "spread": [5.0, 4.0, 3.4]}}}, "comparison": {"about": "These are calculated steps on ideal slabs, and no forecast of whether or where a film grows, even where the methods agree. A rule that we built on such steps called 22 of 50 published cases of selective deposition rightly (44%), where always saying “no selectivity” gets 25. What follows comes from the same states as the rates above. The precursor's uptake is how often an empty site gains it for at least a second. Where the bound molecule stays that long, every collision is assumed to count, less any that a calculated saddle before that state turns back. Otherwise it's the collisions times the chance of its likeliest reaction that leaves its central atom there. It has a range where a product can fall back or carry that atom off, or where the whole molecule, if it ignored its neighbours, would fill most sites but leaves within a second, as the further step that uses that state up takes a second or no time. Where r²SCAN+rVV10 has a by-product leave within that second, its calculated exit is the further step, and gives no range. By our own criterion the inhibitor stays where a lone molecule takes the layer's form within 100 s at 100 Pa, and then can't return to the gas within a second. A form that loses an H to a metal, or an acidic one to a bare metallic nitride's N or a metal's adsorbed O (whose hop to the metal is assumed), stays instead unless it's over 0.2 eV uphill in free energy, with that H adsorbed or gone as H₂ at 0.1 Pa, and always where we lack the H's energy. The layer is then taken to be complete, unless heat removes one of its molecules, or takes one over the top of a scission on a metal (other than a β hydrogen's), within a second, which may only thin it, and the precursor then has no rate. Nor has it where a form that wouldn't last crosses such a top, or loses one of two fragments other than H, sooner than it returns to the gas. Otherwise, where no form stays the surface is taken to be clean, though a few molecules may still break there, and where only another form does, whose layer wasn't calculated, the precursor has no rate. A layer is full by our own cut-off on what a further molecule gains, and a missing molecule's site is as it was before the inhibitor came. Further bonds, cross-links and reactions of a molecule's leftover ligands are left out, and only a few sorts of loss were searched. A form that has given off a by-product is assumed not to return, though on a hydroxylated oxide it might, by taking a neighbouring OH's proton.", "the_inhibitor's_fate": {"Cu(111)": {"note": "These leave out a possible way of decomposing, which wasn't searched.", "r²SCAN+rVV10": ["doesn't stay", "thins or decomposes", "doesn't stay"], "rev-vdW-DF2": ["doesn't stay", "doesn't stay", "doesn't stay"], "optB88-vdW": ["doesn't stay", "doesn't stay", "doesn't stay"]}, "SiOCH": {"r²SCAN+rVV10": ["doesn't stay", "doesn't stay", "doesn't stay"], "rev-vdW-DF2": ["doesn't stay", "doesn't stay", "doesn't stay"], "optB88-vdW": ["doesn't stay", "doesn't stay", "doesn't stay"], "HSE06-D3(BJ)": ["doesn't stay", "doesn't stay", "doesn't stay"], "ωB97M-V": ["doesn't stay", "doesn't stay", "doesn't stay"]}}, "log10_of_the_precursor's_uptake_on_Cu(111)_over_that_on_SiOCH": {"without the inhibitor": {"r²SCAN+rVV10": ["16.4 to 22.8", 15.8, 12.6], "rev-vdW-DF2": ["12.1 to 15.0", 11.2, 8.9], "optB88-vdW": ["9.4 to 18.1", 9.8, 7.6], "spread": [7.8, 6.0, 5.0]}}, "at_250_C": {"the inhibitor": "By r²SCAN+rVV10, on Cu(111) the inhibitor thins or decomposes, and on SiOCH it doesn't stay. On Cu(111) the layer's form lasts only if the H that it loses is carried off. On Cu(111) heat removes a better-held molecule of the layer in about 10^-3 s (C₄H₉S* → C₄H₈S + H*, +1.4 eV). What that leaves can differ from the calculated gap. On Cu(111) H₂ removes a better-held molecule of the layer in about 10^0 s (C₄H₉S* + H₂ → Et₂S + H*, -0.1 eV). What that leaves can differ from the calculated gap. By rev-vdW-DF2 and optB88-vdW, on Cu(111) it doesn't stay.", "without the inhibitor": "By r²SCAN+rVV10, on Cu(111) the precursor is taken up by reacting (Ru(EtCp)₂ → C₁₄H₁₇Ru* + H*, by C–H scission), at about 10^1 s⁻¹. On Cu(111) that holds only if the H that it loses doesn't return. On SiOCH the precursor is taken up by reacting (O–H* + Ru(EtCp)₂ → O–Ru(EtCp)* + EtCpH), at under 10^-10 s⁻¹. On SiOCH part of that reaction's way has no calculated top, so the rate may be too high. Its calculated uptake is at least tenfold faster on Cu(111) by all 3 methods."}}, "run_times": {"about": "Measured hours of all the calculations that this pair draws on, most of which other records share. A card is a GPU.", "programs": ["dft", "dft", "PET-MAD-S 1.6.0", "simple-dftd3 1.7"], "r²SCAN+rVV10": {"core_hours": 1573.28, "card_hours": 0.04}, "rev-vdW-DF2": {"core_hours": 140.96}, "optB88-vdW": {"core_hours": 132.54}, "HSE06-D3(BJ)": {"core_hours": 0.2, "card_hours": 0.03}, "ωB97M-V": {"core_hours": 0.46, "card_hours": 0.09}, "searches, and other runs": {"core_hours": 461.75, "card_hours": 0.13}}}